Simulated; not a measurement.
{"formula": "Pt2HfGa", "space_group": "P6_3/mmc", "property": "orbital make-up of the electronic states", "method": {"name": "r²SCAN, with Löwdin's projections of the states", "program": "our DFT code", "known_error": "In our tests on 61 crystals, our DFT code and VASP agreed within 0.05 eV on a centre and 1 point on a share nine times in ten, but another choice of orbitals often changes a share by 10 to 60% of itself, and typically moves a centre by 0.1 eV, or by 0.3 for an early metal's d and 0.7 for a metal's p."}, "notes": ["Our DFT code projects the states on free atoms' orbitals, made orthogonal by Löwdin's method, and our own script averages over energy, so counts and shares are approximate.", "A shell's centre is the mean energy of the middle 80% of its filled states, over all its element's atoms, and its marks are the means around their 10% and 90% points. Its count includes its share of the bonds, so a formally empty shell has one too.", "Energies are from the Fermi level, and states are counted down to −12 eV, or −17 for Hf 5d, Ga 4s and Ga 4p. A shell may have gaps between its marks, so its centre is a mean and needn't be a level. Weight in a distant band can pull a mark far out, and the centre too.", "Densities of states are of both spins, and are converged to about 5%, except beside narrow peaks and in dips. Those at the Fermi level are averaged over about 0.1 eV, so beside a steep edge they take in its tail.", "The rest of the states lies in shells that aren't named, such as most elements' outer s, or in no orbital, as between the atoms. Most metals' empty p shells aren't projected on, so their neighbours' counts and shares take in part of that weight.", "These states are calculated without spin–orbit coupling, which would split Hf 5d and Pt 5d."], "values": {"filled_shells": {"Pt 5d": {"electrons_per_atom": 8.9, "centre_eV": -3.93, "lower_mark_eV": -5.9, "upper_mark_eV": -1.9}, "Hf 5d": {"electrons_per_atom": 2.8, "centre_eV": -3.03, "lower_mark_eV": -6.6, "upper_mark_eV": -0.4}, "Ga 4s": {"electrons_per_atom": 1.2, "centre_eV": -7.33, "lower_mark_eV": -9.6, "upper_mark_eV": -1.9}, "Ga 4p": {"electrons_per_atom": 2.4, "centre_eV": -3.76, "lower_mark_eV": -7.0, "upper_mark_eV": -0.4}}, "states_at_the_fermi_level_per_eV_per_atom": 0.41, "mean_states_per_eV_per_atom_in_ranges_from_the_fermi_level": {"−1.5 to 0 eV": 0.46, "−0.3 to 0 eV": 0.52, "0 to 0.3 eV": 0.26, "0 to 1.5 eV": 0.34}, "shares_at_the_fermi_level_percent": {"Hf 5d": 36, "Ga 4p": 27, "Pt 5d": 21, "Ga 4s": 2, "the rest": 13}, "states_at_the_fermi_level_per_eV_per_atom_of_its_element": {"Pt 5d": 0.18, "Hf 5d": 0.6, "Ga 4s": 0.03, "Ga 4p": 0.45}}, "structure": {"cell": {"a": 4.273, "c": 8.605}, "sites": [["Pt", "4f", "1/3", "2/3", 0.5884], ["Hf", "2c", "1/3", "2/3", 0.25], ["Ga", "2a", 0, 0, 0]], "relaxed_in": "r²SCAN", "starting_structure": "a calculated one from the Alexandria database"}, "ground_state": {"method": "r²SCAN", "program": "our DFT code", "energy_above_hull_meV_per_atom": 0, "magnetic_order": "none"}, "notes_on_the_results": {"notes": ["Within 1.5 eV of the Fermi level the density of states, per eV and atom and averaged over about 0.1 eV, is highest (0.76) at +1.25 eV. Within 1.5 eV of the Fermi level it is lowest (0.14) at +0.80 eV."]}, "run_times": {"this_property": ["Our DFT code, r²SCAN single point with density of states (8 atoms, 400 k-points, 2,592-point k-mesh for the density of states): 41 s on 4 vCPUs (AMD EPYC)."]}}